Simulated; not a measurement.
{"formula": "Cs2UF6", "space_group": "Immm", "property": "Bader charges", "method": {"name": "r²SCAN+U (U = 1 eV on uranium), with Bader's analysis of the density", "program": "our DFT code", "known_error": "In our tests on over 100 crystals, our DFT code's and VASP's mean charges of an element differed by 0.01 e in the median, and by about 0.3 e at most, in perchlorates, where our DFT code's match a calculation with all the electrons."}, "notes": ["A Bader charge is not an oxidation state: in a salt it's usually smaller, and in an alloy it also counts how the atoms share the space.", "Our own script averages the atoms' charges, and gives any maximum of the density on a bond between two like atoms of a non-metal or metalloid to those atoms.", "The values leave out spin–orbit coupling.", "The remaining notes are on the crystal's structure and ground state.", "The ground state's moments on uranium are the spins alone, without the orbital moments that spin–orbit coupling brings. The real moments on uranium, and their order, may be quite different, or they may vanish.", "In our tests on UO₂, CeO₂ and CeF₃, the gap in r²SCAN+U was about 1 to 3 eV too narrow (against the measured gaps in Chen and Kaltsoyannis, J. Phys. Chem. C 126, 11426, 2022; Lukens et al., Chemical Science, 2023; and Itoh et al., Journal of Luminescence, 2009).", "With spin–orbit coupling a gap in r²SCAN+U is usually too narrow, so it needn't be nearer the real one than the gap without.", "r²SCAN+U can choose the wrong magnetic order, or give one to a crystal that really has none."], "caution": "The crystal's structure or ground state is in some doubt; see the notes after the results.", "structure": {"cell": {"a": 4.186, "b": 6.902, "c": 13.223}, "sites": [["Cs", "4i", 0, 0, 0.3357], ["U", "2a", 0, 0, 0], ["F", "4h", 0, 0.3221, 0.5], ["F", "8l", 0, 0.2019, 0.1299]], "relaxed_in": "r²SCAN+U (U = 1 eV on uranium)", "starting_structure": "a guess, made by putting other elements into another crystal's structure, and relaxing or resizing it with learned potentials"}, "values": {"mean_charges_e": {"Cs": 0.93, "U": 2.88, "F": -0.79}, "mean_basin_volumes_Å3": {"Cs": 35.2, "U": 16.5, "F": 15.8}}, "ground_state": {"method": "r²SCAN+U", "program": "our DFT code", "energy_above_hull_meV_per_atom": 8, "magnetic_order": "ferromagnetic", "kind_of_order_is_decided_in_this_method": false}, "notes_on_the_results": {"notes": ["The basins leave out 5% of the cell, where the density is under 0.001 electrons per bohr³.", "The remaining notes are on the crystal's structure and ground state.", "The crystal lies 8 meV per atom above another structure of this formula, one built by analogy with a form of Rb₂UF₆, in space group Cmcm.", "The magnetic order is undecided, since the lowest states are too close to rank with confidence."]}, "run_times": {"this_property": ["Our DFT code, r²SCAN+U single point with Bader charges (9 atoms, 192 k-points, spin-polarised): 70 s on 4 vCPUs (Intel Xeon)."]}}